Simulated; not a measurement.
{"formula": "In2WO4", "space_group": "P-3m1", "property": "infrared spectrum", "method": {"name": "r²SCAN+U (U = 3 eV on W), from the harmonic vibrations at Γ and the Born charges", "program": "dft", "known_error": "In our tests of r²SCAN on 200 measured infrared and Raman lines of 41 crystals, half of the frequencies were within 1.6% and nine in ten within 7%, soft ones worst, but no intensity was compared with a measurement."}, "notes": ["By symmetry, the optical modes are 5A1g + 6Eg, seen in Raman spectra alone; 6A2u + 7Eu, seen in infrared spectra alone; and A1u + A2g, seen in neither.", "Only a few kinds of bond are examined in naming a mode's motion, so it may also stretch others.", "The lines are at their harmonic, transverse frequencies, and a negative one is imaginary. Stability away from Γ wasn't calculated. Intensities are areas, averaged over directions and for a mole of the formula as it's written. A relative one has the largest as 100, and is null where symmetry forbids the line. Brackets give the direction of the field that is absorbed. Only the main shares of the kinetic energy are given.", "The values leave out spin–orbit coupling.", "The remaining notes are on the crystal's structure and ground state.", "In our tests on oxides, the gap in r²SCAN with a U missed measured ones by 0.5 eV on average, and was about as often too wide as too narrow."], "caution": "Some of these results are doubtful; see the notes after them.", "values": {"infrared_active_lines": 13, "strongest_line_cm-1": null, "as_calculated_for_the_unstable_structure": {"strongest_line_cm-1": 790, "its_intensity_km_per_mol": 2805, "total_intensity_km_per_mol": 5163, "highest_polar_longitudinal_frequency_cm-1": 933, "lines": [{"frequency_cm-1": -77, "symmetry": "A1u", "relative_intensity": null, "raman_active": false, "kinetic_energy": "O 100%", "motion": "turns WO₄ groups"}, {"frequency_cm-1": -71, "symmetry": "A2g", "relative_intensity": null, "raman_active": false, "kinetic_energy": "O 100%", "motion": "turns WO₄ groups"}, {"frequency_cm-1": -59, "symmetry": "A2u (∥ c)", "relative_intensity": 4, "raman_active": false, "kinetic_energy": "In 78%"}, {"frequency_cm-1": -46, "symmetry": "Eu (⊥ c)", "relative_intensity": 5, "raman_active": false, "kinetic_energy": "In 63%, O 23%"}, {"frequency_cm-1": -39, "symmetry": "Eg", "relative_intensity": null, "raman_active": true, "kinetic_energy": "In 80%"}, {"frequency_cm-1": 44, "symmetry": "Eu (⊥ c)", "relative_intensity": 0, "raman_active": false, "kinetic_energy": "In 99%"}, {"frequency_cm-1": 50, "symmetry": "Eg", "relative_intensity": null, "raman_active": true, "kinetic_energy": "W 64%, O 21%", "motion": "shifts WO₄ groups"}, {"frequency_cm-1": 61, "symmetry": "Eu (⊥ c)", "relative_intensity": 4, "raman_active": false, "kinetic_energy": "In 45%, O 41%"}, {"frequency_cm-1": 77, "symmetry": "A1g", "relative_intensity": null, "raman_active": true, "kinetic_energy": "W 54%, In 34%", "motion": "shifts WO₄ groups"}, {"frequency_cm-1": 78, "symmetry": "A2u (∥ c)", "relative_intensity": 0, "raman_active": false, "kinetic_energy": "In 100%"}, {"frequency_cm-1": 80, "symmetry": "Eu (⊥ c)", "relative_intensity": 1, "raman_active": false, "kinetic_energy": "O 56%, In 43%", "motion": "turns WO₄ groups"}, {"frequency_cm-1": 99, "symmetry": "Eg", "relative_intensity": null, "raman_active": true, "kinetic_energy": "O 95%", "motion": "turns WO₄ groups"}, {"frequency_cm-1": 137, "symmetry": "A1g", "relative_intensity": null, "raman_active": true, "kinetic_energy": "In 64%, W 23%"}, {"frequency_cm-1": 137, "symmetry": "A2u (∥ c)", "relative_intensity": 5, "raman_active": false, "kinetic_energy": "In 73%, W 18%"}, {"frequency_cm-1": 243, "symmetry": "Eu (⊥ c)", "relative_intensity": 3, "raman_active": false, "kinetic_energy": "O 81%, W 18%", "motion": "bends WO₄ groups"}, {"frequency_cm-1": 285, "symmetry": "A2u (∥ c)", "relative_intensity": 4, "raman_active": false, "kinetic_energy": "O 81%, W 18%", "motion": "bends WO₄ groups"}, {"frequency_cm-1": 287, "symmetry": "Eg", "relative_intensity": null, "raman_active": true, "kinetic_energy": "O 88%", "motion": "bends WO₄ groups"}, {"frequency_cm-1": 288, "symmetry": "Eu (⊥ c)", "relative_intensity": 0, "raman_active": false, "kinetic_energy": "O 98%", "motion": "bends WO₄ groups"}, {"frequency_cm-1": 291, "symmetry": "Eg", "relative_intensity": null, "raman_active": true, "kinetic_energy": "O 97%", "motion": "bends WO₄ groups"}, {"frequency_cm-1": 328, "symmetry": "A1g", "relative_intensity": null, "raman_active": true, "kinetic_energy": "O 87%", "motion": "bends WO₄ groups"}, {"frequency_cm-1": 784, "symmetry": "A1g", "relative_intensity": null, "raman_active": true, "kinetic_energy": "O 89%", "motion": "stretches W–O antisymmetrically"}, {"frequency_cm-1": 790, "symmetry": "Eu (⊥ c)", "relative_intensity": 100, "raman_active": false, "kinetic_energy": "O 87%", "motion": "stretches W–O antisymmetrically"}, {"frequency_cm-1": 799, "symmetry": "A2u (∥ c)", "relative_intensity": 57, "raman_active": false, "kinetic_energy": "O 89%", "motion": "stretches W–O antisymmetrically"}, {"frequency_cm-1": 810, "symmetry": "Eg", "relative_intensity": null, "raman_active": true, "kinetic_energy": "O 88%", "motion": "stretches W–O antisymmetrically"}, {"frequency_cm-1": 932, "symmetry": "A2u (∥ c)", "relative_intensity": 0, "raman_active": false, "kinetic_energy": "O 100%", "motion": "stretches W–O symmetrically"}, {"frequency_cm-1": 937, "symmetry": "A1g", "relative_intensity": null, "raman_active": true, "kinetic_energy": "O 100%", "motion": "stretches W–O symmetrically"}]}}, "structure": {"cell": {"a": 6.162, "c": 8.229}, "sites": [["In", "1a", 0, 0, 0], ["In", "1b", 0, 0, 0.5], ["In", "2d", "1/3", "2/3", 0.1839], ["W", "2d", "1/3", "2/3", 0.6731], ["O", "2d", "1/3", "2/3", 0.454], ["O", "6i", 0.1766, 0.8234, 0.7461]], "relaxed_in": "r²SCAN+U (U = 3 eV on W)", "starting_structure": "a guess, made by putting other elements into another crystal's structure, and relaxing or resizing it with learned potentials"}, "ground_state": {"method": "r²SCAN+U", "program": "dft", "energy_above_hull_meV_per_atom": 228, "magnetic_order": "none"}, "notes_on_the_results": {"notes": ["No line or strength counts as a value, since the structure is unstable.", "The Born charges, as means over directions and each element's atoms, are 2.12 for In, 4.06 for W and −2.07 for O. A line's dipole needn't follow from the mean Born charges, since their principal values run from 1.73 to 3.19 for In and from −4.50 to −0.75 for O.", "An imaginary frequency means that in r²SCAN+U the crystal would distort along that vibration. Moving the atoms along the vibration at 77i cm⁻¹ would lower the space group to P321.", "The remaining notes are on the crystal's structure and ground state.", "The lowest calculated mixture of competing phases rests on the fitted energy of W, with which that metal's compounds are usually off by 0.1 eV for each of its atoms, and seldom by over 0.3. Alloys and other metal-rich compounds of W are left out in r²SCAN+U, and one of them might lower the mixture."]}, "run_times": {"this_property": ["r²SCAN+U DFPT Γ-point phonons, permittivity and Born charges with their ground state (14 atoms, 72 k-points, further k-points of its own for the field's response): 48 s on 16 vCPUs (AMD EPYC)."]}}